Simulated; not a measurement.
{"material": "amorphous SiO₂/largely crystalline HfO₂ with an oxide layer of 50% In and 50% Nd", "family": "dipole layers between amorphous silica and largely crystalline hafnia", "design": {"dopant": "Nd", "codopant": "In", "share": 50}, "added_cations_1e14_per_cm2": {"In": 3.63, "Nd": 3.63}, "method": "Learned potentials made this structure. NEP89 quenched the two films, and PET-MAD relaxed them, and then, with every mass set to 25 u, melted the middle of the stack at 5000 K, held it at 3200 K for 4.5 ps, cooled it to 1400 K in 9 ps and then to 100 K, and relaxed it. r²SCAN in our DFT code at 500 eV (PAW, Γ point, dipole correction) then relaxed it for up to 12 steps, towards 0.12 eV/Å. Atoms tagged 0 stayed where the potentials put them, and those tagged 2 moved as one body. The undoped stacks' and crystalline oxides' values were calculated beforehand in our DFT code, with the same PAW files. A threshold shift is the vacuum step of a blank, which is the same stack with a layer of HfO₂, less this stack's. The learned potential is poor for open 4f shells, so it melted La in place of Nd, and only the DFT relaxation tells the two apart. There Nd is trivalent, with its 4f electrons held in the core, so their levels are left out of the gap.", "check_against_measurements": "This method missed its check: for six elements, differences between mean shifts were 0.32 V off, where 0.25 was allowed and predicting no change gives 0.44. That supports a large change's direction, and not its size. The other quantities are unchecked. No measured shift was compared for In. No measured shift was compared for Nd.", "limits": "There is no silicon channel, gate metal or fixed charge, and the layer was put at the interface by hand. The potentials have no explicit long-range electrostatics. PET-MAD's energies favour large dipoles more than r²SCAN's do, so it probably exaggerates differences between layers. The slab's free faces can set its gap. The melt's height is fixed by an assumed volume for each oxide, which the added thickness mostly repeats.", "note": "This is one small glass. Its step scatters from glass to glass by 0.6 to 1.2 V, depending on the layer, so only the mean of many is a prediction. A state's shares are as our DFT code divides it among the atoms, and another division would give other shares.", "caution": "Some of these results are doubtful; see the notes after them.", "zero_of_the_shifts": "The blank only adds HfO₂ to HfO₂, which should shift nothing, yet its vacuum step lies 0.26 ± 0.05 V from that of the stack with no layer, for an unknown cause. So the zero of these shifts is unsure by about that much, and those from the blank were mostly more negative than the measured ones.", "threshold_shift_of_all_cells_V": {"mean": -0.443, "standard_error": 0.072, "cells": 127, "mean_from_the_stack_with_no_layer": -0.181}, "r2SCAN": {"vacuum_step_hafnia_less_silica_eV": -0.136, "slab_gap_eV": 3.296, "highest_filled_state_shares": {"Si": 0.0, "O": 0.95, "Hf": 0.03, "In": 0.01, "Nd": 0.01}, "lowest_empty_state_shares": {"Si": 0.03, "O": 0.56, "Hf": 0.06, "In": 0.32, "Nd": 0.02}, "threshold_shift_V": -1.885, "largest_force_left_eV_per_angstrom": 0.076, "dopants": {"In": {"effective_coordination_number": 5.25, "oxygen_bond_angstrom": 2.156, "share_of_its_oxygens_on_Si": 0.21, "share_of_its_oxygens_on_Hf": 0.74}, "Nd": {"effective_coordination_number": 5.18, "oxygen_bond_angstrom": 2.383, "share_of_its_oxygens_on_Si": 0.58, "share_of_its_oxygens_on_Hf": 0.63}}, "Si_O_Si_bridges": 41, "oxygens_on_one_Si": 14, "O_O_bonds": 0}, "structure_from_the_learned_potentials": {"cell_angstrom": [10.5, 10.5, 29.0], "elements": "Si O O Si O O Si O O O O O O O O O O O Si Si O Si O O O O Si Si O O Si O O Si Si O Si O Si Si O O O O Si Si O O O O O O O Si Si O O O Si Si Si O O Si O O O Si O O O Si O Hf Hf O Hf O O O Hf O O Hf O O O O O O Hf Hf Hf O O O O Hf O Hf Hf O O Hf Hf O O Hf O Hf Hf O Hf O Hf O Hf O O O O O Hf O O Hf O O O Hf O O O O O O O O O O O Hf O Hf O In In O O Nd Nd In O O O O Nd O Nd O In O O O", "tags": "11011001011100100110111101100100010001010000011110010010001101101000101011122212211221222112121122221112122112222112111122112212112121122122111211111111111111111111", "positions_angstrom": [[4.247, 10.315, 11.512], [3.112, 6.446, 9.918], [6.627, 9.704, 5.383], [9.91, 0.923, 11.242], [7.519, 4.736, 13.665], [6.718, 4.893, 7.577], [4.509, 2.993, 8.29], [5.872, 2.958, 9.189], [7.6, 8.615, 7.675], [4.371, 9.059, 12.492], [5.747, 5.434, 11.694], [9.017, 2.445, 14.391], [5.556, 5.339, 5.24], [1.045, 4.351, 5.9], [4.086, 9.896, 9.923], [8.348, 3.036, 8.24], [1.243, 9.675, 5.514], [7.656, 4.691, 10.128], [1.578, 6.254, 10.601], [0.204, 8.68, 6.29], [5.664, 0.712, 11.634], [7.138, 10.442, 11.587], [3.056, 0.811, 11.991], [0.955, 7.711, 10.255], [4.457, 6.346, 7.359], [10.384, 0.558, 12.742], [5.319, 1.902, 16.089], [7.862, 9.688, 6.46], [9.864, 2.401, 6.203], [0.781, 4.912, 10.123], [4.021, 10.445, 8.399], [7.293, 3.114, 5.792], [2.915, 6.08, 5.266], [0.933, 3.3, 9.845], [3.371, 5.82, 8.422], [4.822, 3.277, 6.71], [7.117, 3.914, 8.82], [7.073, 9.544, 10.241], [1.555, 5.878, 6.156], [7.019, 5.986, 10.898], [3.652, 4.265, 8.839], [3.831, 10.454, 5.279], [1.917, 5.953, 7.737], [3.85, 1.557, 8.489], [6.113, 4.17, 6.238], [2.798, 2.424, 11.911], [6.633, 7.076, 9.747], [8.063, 6.684, 11.967], [8.253, 1.099, 11.313], [1.891, 1.73, 6.132], [5.171, 9.845, 7.418], [2.353, 2.77, 10.406], [8.015, 0.734, 6.948], [0.844, 2.901, 6.636], [8.578, 6.005, 13.343], [9.223, 9.119, 5.782], [2.683, 10.059, 7.564], [0.941, 3.118, 8.25], [10.463, 8.743, 9.488], [7.548, 8.334, 9.273], [2.395, 0.167, 6.077], [1.876, 6.054, 12.177], [2.773, 5.346, 16.903], [8.362, 2.306, 6.769], [10.347, 10.199, 10.218], [4.749, 7.971, 5.36], [0.517, 7.113, 5.898], [4.431, 6.442, 5.745], [9.063, 7.962, 9.637], [0.293, 8.938, 7.897], [10.331, 2.345, 10.558], [5.069, 9.499, 5.819], [2.478, 0.373, 19.87], [6.295, 2.341, 19.585], [1.334, 2.071, 19.655], [3.687, 9.171, 21.941], [4.804, 7.423, 22.23], [6.169, 0.42, 23.702], [10.306, 7.478, 20.156], [3.685, 5.677, 21.942], [4.802, 0.422, 22.227], [5.025, 6.985, 14.95], [0.009, 9.1, 17.954], [7.468, 9.166, 23.331], [3.687, 2.174, 21.94], [9.985, 5.178, 13.19], [8.937, 5.669, 21.942], [6.213, 2.166, 21.744], [8.612, 0.416, 23.752], [5.513, 2.037, 17.714], [1.177, 9.084, 19.54], [2.219, 9.17, 23.334], [9.007, 3.775, 18.536], [3.363, 3.924, 23.754], [7.966, 9.667, 18.672], [10.157, 5.481, 18.088], [8.612, 3.914, 23.751], [4.802, 3.925, 22.228], [8.617, 7.418, 23.758], [7.464, 2.165, 23.328], [4.452, 5.305, 15.892], [7.662, 9.245, 15.886], [7.348, 7.144, 19.119], [2.216, 2.172, 23.33], [6.048, 5.655, 19.602], [0.92, 3.922, 23.704], [8.939, 9.166, 21.941], [1.679, 3.664, 17.078], [7.422, 4.185, 19.666], [10.056, 7.418, 22.233], [10.052, 3.917, 22.228], [0.968, 9.161, 21.75], [7.467, 5.667, 23.331], [10.432, 0.492, 19.963], [6.431, 8.979, 19.543], [3.368, 7.424, 23.76], [3.82, 0.365, 18.256], [5.256, 9.093, 17.876], [4.99, 3.87, 20.088], [5.288, 0.455, 19.908], [6.215, 9.164, 21.746], [6.175, 7.418, 23.704], [0.865, 5.706, 19.673], [5.177, 5.931, 17.747], [6.17, 3.921, 23.702], [2.216, 5.673, 23.334], [2.615, 1.979, 17.918], [0.963, 2.166, 21.746], [10.045, 0.408, 15.859], [1.383, 4.62, 13.826], [6.214, 5.668, 21.746], [4.258, 0.647, 16.115], [0.965, 5.666, 21.748], [10.206, 3.866, 20.206], [0.078, 2.493, 17.924], [3.363, 0.424, 23.752], [8.936, 2.165, 21.938], [2.194, 7.192, 19.456], [0.925, 7.417, 23.709], [0.921, 0.422, 23.703], [0.334, 4.583, 15.606], [8.902, 4.264, 15.193], [4.975, 7.407, 20.122], [10.053, 0.416, 22.228], [1.977, 4.049, 19.178], [8.369, 0.314, 14.655], [3.795, 7.466, 18.241], [5.05, 3.402, 15.457], [4.103, 3.202, 12.386], [6.191, 3.017, 12.952], [5.593, 9.241, 15.265], [0.559, 1.578, 14.445], [8.678, 6.566, 14.856], [3.174, 5.307, 14.263], [1.992, 2.805, 15.267], [8.088, 1.924, 18.756], [8.848, 7.668, 17.347], [7.368, 9.829, 13.058], [4.125, 6.726, 12.644], [6.443, 1.357, 15.008], [9.45, 0.465, 17.97], [7.966, 4.215, 16.856], [1.499, 2.898, 12.79], [2.689, 9.229, 17.97]]}, "structure_after_r2SCAN": {"cell_angstrom": [10.5, 10.5, 29.0], "elements": "Si O O Si O O Si O O O O O O O O O O O Si Si O Si O O O O Si Si O O Si O O Si Si O Si O Si Si O O O O Si Si O O O O O O O Si Si O O O Si Si Si O O Si O O O Si O O O Si O Hf Hf O Hf O O O Hf O O Hf O O O O O O Hf Hf Hf O O O O Hf O Hf Hf O O Hf Hf O O Hf O Hf Hf O Hf O Hf O Hf O O O O O Hf O O Hf O O O Hf O O O O O O O O O O O Hf O Hf O In In O O Nd Nd In O O O O Nd O Nd O In O O O", "tags": "11011001011100100110111101100100010001010000011110010010001101101000101011122212211221222112121122221112122112222112111122112212112121122122111211111111111111111111", "positions_angstrom": [[4.286, 10.362, 11.496], [3.152, 6.509, 9.884], [6.627, 9.704, 5.383], [9.894, 0.985, 11.177], [7.702, 4.718, 13.49], [6.718, 4.893, 7.577], [4.509, 2.993, 8.29], [5.874, 2.962, 9.187], [7.6, 8.615, 7.675], [4.482, 9.126, 12.484], [5.791, 5.46, 11.672], [9.278, 2.471, 14.303], [5.556, 5.339, 5.24], [1.045, 4.351, 5.9], [4.085, 9.899, 9.921], [8.348, 3.036, 8.24], [1.243, 9.675, 5.514], [7.681, 4.706, 10.104], [1.616, 6.325, 10.569], [0.204, 8.68, 6.29], [5.682, 0.786, 11.569], [7.136, 10.49, 11.476], [3.07, 0.814, 11.984], [0.963, 7.758, 10.209], [4.457, 6.346, 7.359], [10.356, 0.585, 12.671], [5.533, 1.934, 15.739], [7.862, 9.688, 6.46], [9.864, 2.401, 6.203], [0.884, 4.934, 10.13], [4.021, 10.445, 8.399], [7.293, 3.114, 5.792], [2.915, 6.08, 5.266], [0.957, 3.316, 9.837], [3.371, 5.82, 8.422], [4.822, 3.277, 6.71], [7.117, 3.914, 8.82], [7.021, 9.628, 10.114], [1.555, 5.878, 6.156], [7.054, 6.009, 10.87], [3.652, 4.265, 8.839], [3.831, 10.454, 5.279], [1.917, 5.953, 7.737], [3.85, 1.557, 8.489], [6.113, 4.17, 6.238], [2.858, 2.426, 11.799], [6.633, 7.098, 9.726], [8.125, 6.737, 11.87], [8.237, 1.168, 11.23], [1.891, 1.73, 6.132], [5.171, 9.845, 7.418], [2.354, 2.664, 10.292], [8.015, 0.734, 6.948], [0.844, 2.901, 6.636], [8.714, 6.03, 13.2], [9.223, 9.119, 5.782], [2.683, 10.059, 7.564], [0.941, 3.118, 8.25], [10.454, 8.79, 9.48], [7.54, 8.361, 9.264], [2.395, 0.167, 6.077], [1.954, 6.224, 12.132], [3.04, 5.479, 16.6], [8.362, 2.306, 6.769], [10.345, 10.269, 10.15], [4.749, 7.971, 5.36], [0.517, 7.113, 5.898], [4.431, 6.442, 5.745], [9.053, 8.026, 9.659], [0.293, 8.938, 7.897], [10.3, 2.422, 10.534], [5.069, 9.499, 5.819], [2.696, 0.423, 19.512], [6.502, 2.396, 19.239], [1.558, 2.123, 19.313], [3.901, 9.232, 21.58], [5.018, 7.484, 21.869], [6.383, 0.481, 23.342], [10.513, 7.544, 19.801], [3.899, 5.738, 21.581], [5.016, 0.483, 21.867], [5.199, 7.086, 14.651], [0.232, 9.126, 17.622], [7.682, 9.227, 22.97], [3.901, 2.235, 21.579], [10.131, 5.242, 13.002], [9.151, 5.73, 21.581], [6.427, 2.227, 21.383], [8.826, 0.477, 23.392], [5.732, 2.069, 17.352], [1.407, 9.128, 19.181], [2.433, 9.231, 22.974], [9.208, 3.822, 18.242], [3.577, 3.985, 23.393], [8.183, 9.704, 18.366], [10.311, 5.566, 17.768], [8.826, 3.976, 23.391], [5.016, 3.986, 21.867], [8.831, 7.479, 23.398], [7.678, 2.226, 22.968], [4.714, 5.374, 15.576], [7.914, 9.3, 15.61], [7.562, 7.192, 18.76], [2.43, 2.233, 22.969], [6.286, 5.703, 19.254], [1.134, 3.984, 23.343], [9.152, 9.227, 21.58], [1.929, 3.775, 16.817], [7.647, 4.218, 19.397], [10.27, 7.479, 21.872], [10.266, 3.978, 21.868], [1.181, 9.222, 21.39], [7.681, 5.728, 22.97], [10.652, 0.565, 19.599], [6.623, 9.027, 19.179], [3.582, 7.486, 23.4], [4.028, 0.412, 17.905], [5.47, 9.132, 17.485], [5.199, 3.925, 19.708], [5.499, 0.497, 19.539], [6.429, 9.225, 21.386], [6.389, 7.479, 23.343], [1.046, 5.793, 19.334], [5.452, 5.962, 17.39], [6.384, 3.982, 23.341], [2.43, 5.734, 22.973], [2.857, 2.057, 17.595], [1.177, 2.227, 21.385], [10.313, 0.363, 15.603], [1.559, 4.686, 13.642], [6.428, 5.729, 21.385], [4.471, 0.682, 15.741], [1.179, 5.727, 21.387], [10.44, 3.934, 19.855], [0.304, 2.584, 17.577], [3.576, 0.485, 23.392], [9.15, 2.226, 21.577], [2.408, 7.241, 19.096], [1.139, 7.478, 23.348], [1.135, 0.483, 23.343], [0.553, 4.678, 15.392], [9.109, 4.29, 15.003], [5.179, 7.447, 19.749], [10.266, 0.478, 21.868], [2.2, 4.132, 18.853], [8.639, 0.316, 14.358], [4.003, 7.482, 17.856], [5.271, 3.436, 15.09], [4.163, 3.232, 12.158], [6.247, 3.074, 12.797], [5.823, 9.311, 14.959], [0.8, 1.628, 14.33], [8.823, 6.602, 14.702], [3.39, 5.33, 14.005], [2.257, 2.92, 15.0], [8.298, 1.971, 18.422], [9.051, 7.729, 17.051], [7.433, 9.78, 12.874], [4.197, 6.829, 12.495], [6.654, 1.401, 14.644], [9.649, 0.496, 17.65], [8.099, 4.266, 16.61], [1.541, 2.946, 12.619], [2.912, 9.273, 17.617]]}, "notes_on_the_results": {"known_limit": "Where our DFT code holds a lanthanide's 4f shell in the core, it uses pslibrary's PAW files with an added f projector. That projector was set by agreement with VASP, so a repeat in VASP isn't wholly independent. "}, "run_times": ["melt and quench of 2 cells with the learned potential PET-MAD, 64 runs (164 atoms): 2,757 to 4,960 s each on 4 vCPUs (AMD EPYC, Intel Xeon).", "r²SCAN relaxation in our DFT code, 127 runs (164 atoms): 118 to 1,465 s each on 16 vCPUs (AMD EPYC, Intel Xeon).", "HSE06 single point in our DFT code, 4 runs (164 atoms): 840 to 1,235 s each on 16 vCPUs (Intel Xeon)."]}